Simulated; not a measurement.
{"formula": "Sr2Ge", "space_group": "Pnma", "property": "Seebeck coefficient against doping and temperature", "of": {"carriers": "holes"}, "method": {"name": "Boltzmann equation at a constant relaxation time, on HSE06's bands with spin–orbit coupling, as our own script fitted them to its levels and r²SCAN's", "program": "The DFT code and BoltzTraP2 26.3.1", "known_error": "In our tests on 16 doped crystals with gaps under 1 eV in r²SCAN, it missed 66 measured coefficients by 20 μV/K in the median, and nine in ten by under 70."}, "notes": ["BoltzTraP2 interpolated the bands from 161 k-points that symmetry leaves distinct, and misses further points near the edges by about 3 meV.", "Each mass is that of one parabolic band with as many holes and the same conductivity or Seebeck coefficient. Those are of the holes alone, and count the undoped crystal's own among them.", "The values without an axis are for grains of all orientations side by side.", "While one sign of carrier conducts, the coefficient depends on how the relaxation time changes with energy, and not on its length. The second set of values has scattering in proportion to the density of states, which in doped crystals missed measurements by more, nearly always falling short, and sometimes had the wrong sign.", "The highest power factor is sought among the dopings of 10¹⁷ to 10²¹ per cm³ that give the coefficient the carriers' own sign, and leave the Fermi level within 0.5 eV of the gap.", "Doping only moves the Fermi level in the static crystal's bands, which is crude at 10²¹ per cm³. Phonon drag and polarons are left out, and whether the crystal can be so doped or so heated isn't calculated."], "caution": "Some of these results are doubtful; see the notes after them.", "values": {"net_doping_per_cm3": [1e+18, 1e+19, 1e+20, 1e+21], "seebeck_coefficient_microvolt_per_K": {"300 K": [504, 307, 131, 37], "600 K": [613, 416, 228, 87], "900 K": [81, 476, 299, 133]}, "seebeck_coefficient_with_scattering_by_density_of_states_microvolt_per_K": {"300 K": [446, 251, 72, -32], "600 K": [534, 345, 153, -6], "900 K": [-393, 310, 216, 38]}, "seebeck_coefficient_by_axis_microvolt_per_K": {"a": {"300 K": [491, 294, 113, 7], "600 K": [585, 388, 196, 41], "900 K": [339, 447, 258, 82]}, "b": {"300 K": [556, 360, 182, 56], "600 K": [664, 469, 277, 113], "900 K": [-73, 504, 338, 159]}, "c": {"300 K": [502, 307, 133, 84], "600 K": [639, 445, 261, 156], "900 K": [-90, 518, 357, 199]}}, "conductivity_over_relaxation_time_1e18_per_ohm_m_s": {"300 K": [0.063, 0.62, 4.9, 20], "600 K": [0.035, 0.34, 3.1, 16], "900 K": [0.046, 0.2, 1.9, 13]}, "conductivity_over_relaxation_time_by_axis_1e18_per_ohm_m_s": {"a": {"300 K": [0.14, 1.3, 10, 27], "600 K": [0.065, 0.64, 5.5, 21], "900 K": [0.053, 0.32, 2.9, 16]}, "b": {"300 K": [0.035, 0.35, 3.5, 29], "600 K": [0.03, 0.29, 2.9, 22], "900 K": [0.065, 0.22, 2.1, 17]}, "c": {"300 K": [0.016, 0.16, 1.2, 5.5], "600 K": [0.0094, 0.093, 0.85, 5.8], "900 K": [0.02, 0.069, 0.65, 5.4]}}, "undoped_seebeck_coefficient_microvolt_per_K": {"600 K": -311, "900 K": -308}, "undoped_seebeck_coefficient_with_scattering_by_density_of_states_microvolt_per_K": {"600 K": -658, "900 K": -450}, "undoped_seebeck_coefficient_by_axis_microvolt_per_K": {"a": {"600 K": 198, "900 K": -52}, "b": {"600 K": -534, "900 K": -392}, "c": {"600 K": -519, "900 K": -424}}, "undoped_conductivity_over_relaxation_time_1e18_per_ohm_m_s": {"600 K": 0.0021, "900 K": 0.056}, "undoped_conductivity_over_relaxation_time_by_axis_1e18_per_ohm_m_s": {"a": {"600 K": 0.0019, "900 K": 0.044}, "b": {"600 K": 0.0034, "900 K": 0.095}, "c": {"600 K": 0.00096, "900 K": 0.03}}, "undoped_carriers_of_each_sign_per_cm3": {"600 K": 1.7e+16, "900 K": 5.8e+17}, "fermi_level_below_the_valence_band_top_eV": {"300 K": [-0.09, -0.03, 0.05, 0.18], "600 K": [-0.26, -0.14, -0.01, 0.15], "900 K": [-0.44, -0.28, -0.1, 0.1]}, "conductivity_mass_in_electron_masses": {"300 K": [0.45, 0.46, 0.57, 1.4], "600 K": [0.81, 0.82, 0.92, 1.7], "900 K": [1.4, 1.4, 1.5, 2.2]}, "seebeck_mass_in_electron_masses": {"300 K": [1.1, 1.1, 1.1, 1.2], "600 K": [1.3, 1.3, 1.3, 1.5], "900 K": [1.5, 1.5, 1.6, 1.7]}, "highest_power_factor_over_relaxation_time_1e10_W_per_m_K2_s": {"300 K": 8.8, "600 K": 17, "900 K": 24}, "doping_at_that_power_factor_per_cm3": {"300 K": 6e+19, "600 K": 2e+20, "900 K": 5e+20}, "seebeck_coefficient_at_that_power_factor_microvolt_per_K": {"300 K": 167, "600 K": 170, "900 K": 177}, "gap_of_these_bands_eV": 0.82}, "structure": {"cell": {"a": 8.161, "b": 5.166, "c": 9.586}, "sites": [["Sr", "4c", 0.018, 0.25, 0.1737], ["Sr", "4c", 0.1502, 0.25, 0.5793], ["Ge", "4c", 0.2533, 0.25, 0.8994]], "relaxed_in": "r²SCAN", "starting_structure": "a measured one from the Crystallography Open Database"}, "ground_state": {"method": "r²SCAN", "program": "dft", "energy_above_hull_meV_per_atom": 0, "magnetic_order": "none"}, "notes_on_the_results": {"notes": ["The bands are r²SCAN's, corrected by a fit to HSE06's own levels at 48 k-points. Near the edges the fit misses a point that is left out of it by about 14 meV, on average.", "The bands have a gap of 0.82 eV, against a gap of 0.67 eV in r²SCAN with spin–orbit coupling. HSE06 was made self-consistent on a thin k-mesh, which can widen a narrow gap by about 0.05 eV.", "Within 0.3 eV of their top, the valence bands have maxima at Γ (one valley), at Γ (one valley, 0.03 eV lower) and at a point near k = (0, 0, 0.42) (2 valleys, 0.25 eV lower). Here k is in the reciprocal axes of the conventional cell. Near the conduction band's bottom the fit misses one of HSE06's own levels by 27 meV. Valleys with a barrier of under 15 meV between them count as one.", "The undoped crystal's own electrons and holes change the coefficient by 10 μV/K or more up to 10¹⁹ per cm³ at 900 K, and the second set's often at heavier doping and lower temperature too. Those values hang on the gap, and on giving electrons and holes the same relaxation time.", "The undoped values hang on the gap, and the coefficient above all on the assumption that electrons and holes have the same relaxation time. At 600 K they hold only for a perfect crystal, since a real one's defects can outnumber so few carriers. At 300 K the gap is too wide for the sums to give them.", "The remaining notes are on the crystal's structure and ground state.", "At its size, the gap in r²SCAN is typically 20 to 40% too narrow, by our tests, and can be under half the real one."]}, "run_times": {"this_property": ["r²SCAN+SOC single point with band energies, 6 runs (12 atoms, 54 k-points): from 17 s (bands at 6 k-points) to 2.0 min (bands at 64 k-points) on 16 vCPUs (AMD EPYC), summing to 4.8 min.", "Gaussian-process model of a hybrid's correction to the bands, 4 runs: 2 s each on 4 vCPUs, summing to 8 s.", "HSE06+SOC single point with band energies, 3 runs (12 atoms, 8 k-points, light settings): from 3.3 min (bands at 12 k-points) to 4.4 min (bands at 18 k-points) on 16 vCPUs (AMD EPYC), summing to 11 min.", "BoltzTraP2, band interpolation and Boltzmann transport (12 atoms, 15 bands, 161 irreducible k-points): 7 s on 4 vCPUs (AMD EPYC).", "BoltzTraP2, band interpolation and search for valleys (12 atoms, 15 bands, 161 irreducible k-points): 5 s on 4 vCPUs (AMD EPYC).", "Together these used 4.3 vCPU-hours."]}}